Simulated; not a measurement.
{"formula": "BaZn4Ge3", "space_group": "P4/mmm", "property": "relaxed structure and formation energy", "method": {"name": "r²SCAN", "program": "dft", "known_error": "On alloys and other crystals with few anions or none in our tests, it missed measured formation enthalpies by 0.05 eV per atom and volumes by 1.5% on average. Its competing phases and elements may have used any of our builds. Put on one zero, their energies agreed within 0.13 meV per atom in nine of ten, but about one magnetic run in fifty ended in another state."}, "notes": ["A learned potential took the relaxation's first steps, and DFT finished it. No distortion of lower symmetry was looked for, except any that an order of spins or orbitals brings, so the crystal may be unstable against one.", "The hull is built from a list of measured and predicted phases of these elements, in the same method. Most of those were relaxed by a learned potential and then loosely by DFT, which in a few left the potential's cell as it was.", "The states at the Fermi level are averaged over about 0.1 eV.", "A label such as Ge1 counts that element's sites, in the structure's order.", "The formation energy is relative to bcc Ba, hcp Zn and diamond Ge.", "Our list of phases has no other structure of this formula, so none was compared."], "values": {"formation_energy_eV_per_atom": -0.264, "energy_above_hull_meV_per_atom": 33, "cohesive_energy_eV_per_atom": 2.71, "band_gap_eV": 0.0, "states_at_fermi_level_per_eV_per_atom": 0.22, "unenhanced_sommerfeld_coefficient_mJ_per_K2_per_mol_of_atoms": 0.51, "density_g_per_cm3": 6.39, "volume_Å3_per_atom": 20.04, "magnetic_order": "none", "dimensions_of_bonding": 3, "is_polar": false, "nearest_neighbours_Å": {"Ge–Ge": 2.58, "Zn–Ge": 2.6, "Ba–Zn": 3.42}, "neighbours": {"Ba": "8 Zn at 3.42 Å and 8 Ge at 3.44 Å [2 more Ge at 3.94 Å]", "Zn": "4 Ge (2 at 2.60 and 2 at 2.64 Å), 5 Zn (1 at 2.73 and 4 at 3.19 Å) and 2 Ba at 3.42 Å", "Ge1": "8 Zn at 2.64 Å [cube]", "Ge2": "1 Ge at 2.58 Å, 4 Zn at 2.60 Å and 4 Ba at 3.44 Å"}, "lowest_mixture_of_other_formulas": [{"formula": "BaZn2Ge2", "space_group": "I4/mmm", "share_of_atoms": 0.511, "formation_energy_eV_per_atom": -0.446, "structure_is_from": "the Materials Project"}, {"formula": "BaZn13", "space_group": "Fm-3c", "share_of_atoms": 0.318, "formation_energy_eV_per_atom": -0.216, "structure_is_from": "the Materials Project"}, {"formula": "Ge", "share_of_atoms": 0.171}], "energy_above_that_mixture_meV_per_atom": 33}, "structure": {"cell": {"a": 4.509, "c": 7.885}, "sites": [["Ba", "1a", 0, 0, 0], ["Zn", "4i", 0, 0.5, 0.3268], ["Ge", "1b", 0, 0, 0.5], ["Ge", "2h", 0.5, 0.5, 0.1638]], "relaxed_in": "r²SCAN", "before_relaxation": {"source": "a calculated one from the Alexandria database", "space_group": "P4/mmm", "cell": {"a": 4.585, "c": 7.943}, "sites": [["Ba", "1a", 0, 0, 0], ["Zn", "4i", 0, 0.5, 0.3278], ["Ge", "1b", 0, 0, 0.5], ["Ge", "2h", 0.5, 0.5, 0.1626]]}}, "notes_on_the_results": {"notes": ["The relaxed crystal is itself among the listed phases, one built by analogy with a form of BaMg₄Ge₃.", "No lower state came from starting with parallel spins.", "Its electrons could fill whole bands, but these overlap the next by at least 0.79 eV."]}, "run_times": {"relaxation_and_ground_state": ["The learned potential PET-MAD, first guess at the structure, which DFT may not use (8 atoms): 12 s on 4 vCPUs (AMD EPYC).", "r²SCAN single point, 5 runs (8 atoms): from 5 s (192 k-points, light settings) to 8 s (576 k-points) on 4 vCPUs (AMD EPYC), summing to 35 s.", "r²SCAN relaxation (8 atoms, 256 k-points, 5 steps): 17 s on 4 vCPUs (AMD EPYC).", "r²SCAN relaxation (8 atoms, 576 k-points, 5 steps): 13 s on 16 vCPUs (AMD EPYC).", "r²SCAN single point with band energies, 3 runs (8 atoms, 294 k-points): from 14 s (bands at 38 k-points) to 16 s (bands at 59 k-points) on 4 vCPUs (AMD EPYC), summing to 46 s.", "r²SCAN single point with band energies (8 atoms, 294 k-points, bands at 419 k-points): 10 s on 16 vCPUs (AMD EPYC).", "Together these used 13 vCPU-minutes."]}}